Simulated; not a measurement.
{"material": "amorphous SiO₂/largely crystalline HfO₂ with an oxide layer of 75% Cs and 25% Mg", "family": "dipole layers between amorphous silica and largely crystalline hafnia", "design": {"dopant": "Cs", "codopant": "Mg", "share": 25}, "added_cations_1e14_per_cm2": {"Cs": 5.44, "Mg": 1.81}, "method": "Learned potentials made this structure. NEP89 quenched the two films, and PET-MAD relaxed them, and then, with every mass set to 25 u, melted the middle of the stack at 5000 K, held it at 3200 K for 4.5 ps, cooled it to 1400 K in 9 ps and then to 100 K, and relaxed it. r²SCAN at 500 eV (PAW, Γ point, dipole correction) then relaxed it for up to 12 steps, towards 0.12 eV/Å. Atoms tagged 0 stayed where the potentials put them, and those tagged 2 moved as one body. The undoped stacks' and crystalline oxides' values were calculated beforehand in the DFT code, with the same PAW files. A threshold shift is the vacuum step of a blank, which is the same stack with a layer of HfO₂, less this stack's.", "check_against_measurements": "This method missed its check: for six elements, differences between mean shifts were 0.32 V off, where 0.25 was allowed and predicting no change gives 0.44. That supports a large change's direction, and not its size. The other quantities are unchecked. No measured shift was compared for Cs.", "limits": "There is no silicon channel, gate metal or fixed charge, and the layer was put at the interface by hand. The potentials have no explicit long-range electrostatics. PET-MAD's energies favour large dipoles more than r²SCAN's do, so it probably exaggerates differences between layers. The slab's free faces can set its gap. The melt's height is fixed by an assumed volume for each oxide, which the added thickness mostly repeats.", "note": "This is one small glass. Its step scatters from glass to glass by 0.6 to 1.2 V, depending on the layer, so only the mean of many is a prediction. A state's shares are as the DFT code divides it among the atoms, and another division would give other shares.", "zero_of_the_shifts": "The blank only adds HfO₂ to HfO₂, which should shift nothing, yet its vacuum step lies 0.26 ± 0.05 V from that of the stack with no layer, for an unknown cause. So the zero of these shifts is unsure by about that much, and those from the blank were mostly more negative than the measured ones.", "threshold_shift_of_all_cells_V": {"mean": -1.752, "standard_error": 0.116, "cells": 122, "mean_from_the_stack_with_no_layer": -1.481}, "r2SCAN": {"vacuum_step_hafnia_less_silica_eV": -1.044, "slab_gap_eV": 4.286, "highest_filled_state_shares": {"Si": 0.0, "O": 0.94, "Hf": 0.05, "Cs": 0.01, "Mg": 0.0}, "lowest_empty_state_shares": {"Si": 0.0, "O": 0.42, "Hf": 0.57, "Cs": 0.0, "Mg": 0.0}, "threshold_shift_V": -0.808, "largest_force_left_eV_per_angstrom": 0.1, "dopants": {"Cs": {"effective_coordination_number": 6.57, "oxygen_bond_angstrom": 3.144, "share_of_its_oxygens_on_Si": 0.55, "share_of_its_oxygens_on_Hf": 0.52}, "Mg": {"effective_coordination_number": 4.05, "oxygen_bond_angstrom": 2.003, "share_of_its_oxygens_on_Si": 0.38, "share_of_its_oxygens_on_Hf": 0.62}}, "Si_O_Si_bridges": 46, "oxygens_on_one_Si": 5, "O_O_bonds": 0}, "structure_from_the_learned_potentials": {"cell_angstrom": [10.5, 10.5, 30.0], "elements": "Si Si Si O O O O O Si O O O O O O O O O Si O Si O O O Si O O O O O Si O Si O O Si Si O Si Si Si O O O Si O O O Si O O Si O Si Si O O O O O O O O Si O O O Si Si O Si Si Hf O O Hf Hf O Hf O O O O O O Hf O Hf O Hf Hf O O Hf Hf O O O O Hf O O Hf O O O O Hf Hf Hf O Hf O O O O O Hf O O O O O Hf O Hf Hf O Hf O O O Hf O Hf O O O O O Hf O O O Cs O Cs Mg O Cs Cs Cs O Mg Cs O O", "tags": "1010001100100101101101001010101101011000111101100110110100011001010110001221222122211212222212121222111211211122111121211121212211112222212111211111111111111", "positions_angstrom": [[5.552, 9.282, 10.918], [5.356, 6.507, 6.027], [5.604, 1.457, 9.353], [4.18, 5.397, 5.866], [1.628, 4.806, 5.794], [1.114, 8.47, 7.961], [5.164, 2.378, 10.684], [4.838, 3.65, 13.105], [8.049, 5.33, 6.238], [6.78, 2.412, 8.691], [10.45, 8.554, 13.118], [6.089, 2.103, 6.174], [2.906, 4.525, 8.09], [3.258, 1.735, 12.325], [0.042, 10.028, 6.162], [8.087, 1.727, 12.045], [4.937, 7.905, 12.006], [6.75, 5.894, 5.433], [2.782, 5.628, 9.379], [6.789, 9.63, 11.974], [1.043, 8.726, 6.368], [5.703, 8.072, 9.78], [2.514, 9.02, 5.809], [9.442, 9.755, 8.495], [0.835, 1.609, 9.599], [4.476, 9.098, 7.713], [4.108, 10.042, 11.086], [7.927, 3.803, 6.747], [1.915, 10.073, 12.478], [8.487, 1.21, 6.944], [0.23, 4.322, 10.41], [2.174, 0.848, 10.052], [0.017, 8.71, 9.118], [10.147, 3.623, 11.791], [3.513, 2.834, 6.153], [2.838, 0.415, 11.47], [9.732, 1.991, 12.053], [0.571, 7.324, 5.708], [4.574, 1.642, 6.526], [4.758, 7.742, 8.547], [4.779, 2.261, 12.28], [10.181, 1.245, 10.669], [6.119, 0.032, 9.811], [5.772, 1.26, 13.081], [0.358, 5.767, 6.147], [1.075, 3.191, 9.663], [0.74, 8.976, 10.512], [5.62, 6.753, 7.609], [9.351, 6.058, 8.673], [1.315, 5.548, 10.17], [9.304, 4.852, 9.76], [4.083, 9.208, 6.132], [3.746, 5.701, 10.758], [3.735, 6.844, 12.01], [9.804, 0.37, 7.366], [9.57, 7.421, 9.46], [4.896, 7.964, 5.407], [0.142, 5.61, 7.768], [4.504, 1.344, 8.131], [7.929, 0.03, 14.098], [3.94, 6.017, 13.406], [0.369, 1.413, 8.07], [4.37, 0.25, 5.708], [4.762, 4.864, 14.204], [9.456, 5.36, 5.412], [2.237, 7.484, 12.13], [3.315, 7.041, 8.713], [1.13, 8.7, 12.074], [7.206, 0.507, 12.766], [8.207, 6.273, 7.559], [3.06, 4.377, 6.466], [7.349, 2.369, 7.155], [6.395, 7.673, 18.972], [9.858, 5.195, 24.536], [6.361, 8.002, 24.592], [8.141, 10.232, 20.419], [1.111, 9.153, 24.161], [9.86, 10.445, 24.538], [8.108, 3.903, 24.165], [6.322, 3.966, 20.338], [1.11, 7.683, 22.77], [1.108, 5.159, 22.578], [2.858, 5.196, 24.532], [6.378, 7.167, 16.928], [8.06, 6.039, 18.752], [2.86, 1.32, 23.062], [2.966, 0.786, 20.969], [8.111, 9.152, 24.165], [6.356, 2.753, 24.593], [6.358, 1.316, 23.067], [1.109, 3.903, 24.16], [8.107, 2.432, 22.779], [4.869, 5.887, 18.602], [2.86, 6.57, 23.062], [8.043, 5.181, 20.51], [4.618, 10.409, 22.58], [6.528, 9.092, 20.646], [2.86, 8.006, 24.588], [4.615, 5.16, 22.58], [4.61, 3.903, 24.162], [3.315, 3.762, 20.373], [1.15, 5.41, 19.2], [0.932, 7.378, 20.057], [8.11, 7.682, 22.776], [6.259, 5.186, 14.731], [4.032, 4.748, 15.671], [8.108, 5.156, 22.582], [5.695, 5.306, 16.84], [9.801, 9.209, 17.853], [4.714, 10.251, 20.317], [4.612, 7.684, 22.774], [9.857, 1.317, 23.065], [2.055, 9.008, 19.872], [9.959, 3.623, 17.477], [9.959, 9.428, 15.965], [6.326, 6.476, 20.863], [8.109, 10.407, 22.582], [9.824, 2.327, 18.918], [6.359, 5.193, 24.539], [9.744, 1.106, 20.96], [0.214, 0.448, 18.4], [1.179, 2.359, 19.743], [1.108, 10.409, 22.578], [1.105, 0.194, 20.376], [9.862, 8.005, 24.588], [6.27, 2.354, 19.152], [4.613, 9.153, 24.163], [1.107, 2.432, 22.771], [1.405, 4.143, 20.637], [4.78, 8.808, 18.9], [6.361, 1.102, 20.907], [9.813, 6.449, 20.992], [6.361, 6.567, 23.066], [4.61, 2.434, 22.773], [9.859, 6.568, 23.064], [6.36, 10.443, 24.541], [2.861, 10.446, 24.531], [7.901, 9.12, 18.488], [2.857, 2.756, 24.586], [9.539, 3.861, 20.225], [4.516, 5.296, 20.465], [4.813, 1.1, 18.794], [9.86, 2.755, 24.59], [2.782, 6.405, 20.953], [2.585, 2.559, 17.126], [6.306, 3.508, 17.474], [8.356, 2.974, 15.167], [9.888, 10.177, 14.176], [9.98, 9.128, 20.225], [7.746, 7.508, 13.867], [5.894, 10.125, 16.299], [6.615, 5.002, 10.693], [8.001, 1.337, 18.879], [9.927, 5.469, 18.206], [1.908, 7.351, 15.548], [0.175, 7.432, 18.122], [10.33, 1.451, 13.41]]}, "structure_after_r2SCAN": {"cell_angstrom": [10.5, 10.5, 30.0], "elements": "Si Si Si O O O O O Si O O O O O O O O O Si O Si O O O Si O O O O O Si O Si O O Si Si O Si Si Si O O O Si O O O Si O O Si O Si Si O O O O O O O O Si O O O Si Si O Si Si Hf O O Hf Hf O Hf O O O O O O Hf O Hf O Hf Hf O O Hf Hf O O O O Hf O O Hf O O O O Hf Hf Hf O Hf O O O O O Hf O O O O O Hf O Hf Hf O Hf O O O Hf O Hf O O O O O Hf O O O Cs O Cs Mg O Cs Cs Cs O Mg Cs O O", "tags": "1010001100100101101101001010101101011000111101100110110100011001010110001221222122211212222212121222111211211122111121211121212211112222212111211111111111111", "positions_angstrom": [[5.533, 9.265, 10.916], [5.356, 6.507, 6.027], [5.596, 1.465, 9.35], [4.18, 5.397, 5.866], [1.628, 4.806, 5.794], [1.114, 8.47, 7.961], [5.111, 2.405, 10.64], [4.834, 3.67, 13.042], [8.049, 5.33, 6.238], [6.78, 2.412, 8.691], [10.363, 8.548, 12.971], [6.089, 2.103, 6.174], [2.906, 4.525, 8.09], [3.244, 1.722, 12.341], [0.042, 10.028, 6.162], [8.081, 1.705, 11.944], [4.918, 7.901, 11.978], [6.75, 5.894, 5.433], [2.782, 5.628, 9.382], [6.791, 9.603, 11.941], [1.043, 8.726, 6.368], [5.715, 8.078, 9.764], [2.514, 9.02, 5.809], [9.442, 9.755, 8.495], [0.856, 1.612, 9.587], [4.476, 9.098, 7.713], [4.098, 10.039, 11.092], [7.927, 3.803, 6.747], [1.9, 10.061, 12.478], [8.487, 1.21, 6.944], [0.227, 4.317, 10.4], [2.197, 0.868, 10.05], [0.017, 8.71, 9.118], [10.143, 3.601, 11.769], [3.513, 2.834, 6.153], [2.826, 0.404, 11.475], [9.725, 1.967, 12.001], [0.571, 7.324, 5.708], [4.574, 1.642, 6.526], [4.758, 7.742, 8.547], [4.752, 2.279, 12.235], [10.194, 1.227, 10.632], [6.099, 0.045, 9.824], [5.766, 1.269, 12.992], [0.358, 5.767, 6.147], [1.073, 3.196, 9.644], [0.786, 9.001, 10.469], [5.62, 6.753, 7.609], [9.351, 6.058, 8.673], [1.31, 5.542, 10.164], [9.299, 4.848, 9.752], [4.083, 9.208, 6.132], [3.742, 5.689, 10.752], [3.711, 6.843, 12.002], [9.804, 0.37, 7.366], [9.578, 7.418, 9.461], [4.896, 7.964, 5.407], [0.142, 5.61, 7.768], [4.504, 1.344, 8.131], [7.891, 0.075, 14.034], [3.919, 6.027, 13.393], [0.369, 1.413, 8.07], [4.37, 0.25, 5.708], [4.731, 4.861, 14.17], [9.456, 5.36, 5.412], [2.223, 7.482, 12.072], [3.315, 7.041, 8.713], [1.12, 8.689, 12.038], [7.194, 0.505, 12.681], [8.207, 6.273, 7.559], [3.06, 4.377, 6.466], [7.349, 2.369, 7.155], [5.898, 7.677, 18.711], [9.449, 5.055, 24.216], [5.953, 7.862, 24.271], [7.762, 10.098, 20.12], [0.703, 9.013, 23.84], [9.451, 10.304, 24.217], [7.7, 3.762, 23.845], [5.904, 3.872, 20.062], [0.701, 7.543, 22.45], [0.7, 5.018, 22.258], [2.45, 5.055, 24.211], [5.977, 7.27, 16.699], [7.537, 5.653, 18.23], [2.451, 1.179, 22.741], [2.546, 0.623, 20.646], [7.703, 9.012, 23.844], [5.948, 2.612, 24.272], [5.95, 1.176, 22.747], [0.701, 3.763, 23.84], [7.699, 2.291, 22.458], [4.56, 5.821, 18.312], [2.452, 6.429, 22.742], [7.634, 5.078, 20.161], [4.21, 10.268, 22.259], [6.076, 9.028, 20.342], [2.452, 7.865, 24.267], [4.206, 5.019, 22.26], [4.202, 3.762, 23.842], [2.947, 3.63, 20.052], [0.768, 5.22, 18.964], [0.532, 7.19, 19.809], [7.702, 7.542, 22.456], [6.246, 5.196, 14.66], [4.038, 4.674, 15.622], [7.7, 5.015, 22.261], [5.788, 5.262, 16.748], [9.448, 8.999, 17.614], [4.314, 10.229, 20.011], [4.204, 7.543, 22.453], [9.449, 1.176, 22.744], [1.553, 8.844, 19.39], [9.694, 3.423, 17.146], [9.674, 9.199, 15.76], [5.95, 6.388, 20.544], [7.7, 10.266, 22.262], [9.434, 2.154, 18.582], [5.95, 5.053, 24.219], [9.343, 0.986, 20.646], [-0.196, 0.281, 18.11], [0.78, 2.19, 19.434], [0.7, 10.268, 22.258], [0.685, 0.032, 20.048], [9.454, 7.864, 24.268], [5.934, 2.246, 18.873], [4.205, 9.013, 23.842], [0.699, 2.292, 22.45], [1.049, 3.92, 20.354], [4.29, 8.777, 18.587], [5.961, 1.009, 20.618], [9.33, 6.312, 20.642], [5.952, 6.426, 22.745], [4.202, 2.293, 22.452], [9.45, 6.427, 22.743], [5.952, 10.303, 24.22], [2.452, 10.305, 24.21], [7.543, 8.959, 18.254], [2.449, 2.615, 24.266], [9.063, 3.723, 19.829], [4.152, 5.165, 20.152], [4.44, 1.055, 18.481], [9.452, 2.614, 24.269], [2.42, 6.309, 20.636], [2.282, 2.544, 16.746], [6.156, 3.314, 17.218], [8.176, 2.988, 14.862], [9.822, 10.118, 14.067], [9.576, 8.987, 20.005], [7.768, 7.513, 13.876], [5.652, 10.192, 15.942], [6.608, 5.033, 10.726], [7.62, 1.159, 18.593], [9.57, 5.236, 17.902], [2.566, 7.412, 16.468], [-0.28, 7.183, 17.91], [10.308, 1.413, 13.356]]}, "run_times": ["melt and quench of 2 cells with the learned potential PET-MAD, 64 runs (157 atoms): 2,923 to 5,324 s each on 4 vCPUs (AMD EPYC, Intel Xeon).", "r²SCAN relaxation, 126 runs (157 atoms): 111 to 1,093 s each on 16 vCPUs (AMD EPYC, Intel Xeon).", "HSE06 single point, 4 runs (157 atoms): 379 to 848 s each on 16 vCPUs (AMD EPYC, Intel Xeon)."]}